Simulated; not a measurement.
{"formula": "TmMg", "space_group": "Pm-3m", "property": "Bader charges", "method": {"name": "r²SCAN, with Bader's analysis of the density", "program": "our DFT code", "known_error": "In our tests on ten compounds of lanthanides with 4f in the core, our DFT code's charge on the lanthanide was 0.03 to 0.08 e higher than VASP's, and no other element's differed by more."}, "notes": ["A Bader charge is not an oxidation state: in a salt it's usually smaller, and in an alloy it also counts how the atoms share the space.", "Our own script averages the atoms' charges, and gives any maximum of the density on a bond between two like atoms of a non-metal or metalloid to those atoms.", "Electrons between the atoms, as in an electride, count as an atom's unless the density has a maximum there.", "The remaining notes are on the crystal's structure and ground state.", "Tm is calculated as trivalent, with its 4f electrons held in the core, so their moment and levels are left out. Its PAW file is pslibrary's, regenerated with an added f projector that was set by agreement with VASP."], "values": {"mean_charges_e": {"Tm": 0.69, "Mg": -0.69}, "mean_basin_volumes_Å3": {"Tm": 25.6, "Mg": 27.0}}, "structure": {"cell": {"a": 3.748}, "sites": [["Tm", "1a", 0, 0, 0], ["Mg", "1b", 0.5, 0.5, 0.5]], "relaxed_in": "r²SCAN", "starting_structure": "a measured one from the Crystallography Open Database"}, "ground_state": {"method": "r²SCAN", "program": "our DFT code", "energy_above_hull_meV_per_atom": 0, "magnetic_order_without_4f_moments": "none"}, "run_times": {"this_property": ["Our DFT code, r²SCAN single point with Bader charges (2 atoms, 4,000 k-points): 5 s on 4 vCPUs (AMD EPYC)."]}}